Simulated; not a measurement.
{"formula": "NiBi", "space_group": "P6_3/mmc", "property": "phonon-limited electrical resistivity", "method": {"name": "Harmonic phonons and their coupling to the electrons by linear response in PBEsol, with spin–orbit coupling, and then the Boltzmann equation, whose result our own script scales to the converged plasma energy", "program": "dft", "known_error": "In our tests on 16 heavy metals it gave 0.6 to 1.3 times the measured resistivities, and typically 0.85 times."}, "notes": ["The mesh of phonons stands for a supercell 12 Å wide. The electrons' smearing of 0.4 eV, with which the phonons were calculated, can hide a weak charge-density wave. For the sums over the Fermi surface, the phonons and their coupling were interpolated onto a much denser mesh.", "The resistivity that is given without an axis is the inverse of the conductivity's mean over directions, the mean free path is a mean too, and the plasma energy a root mean square.", "Spin fluctuations are left out, and if they are strong here they would add to the resistivity.", "In our tests on 19 superconductors, which were without spin–orbit coupling, λ in PBEsol missed the value inferred from experiment by a factor of 1.4 on average.", "It's in PBEsol since we don't run r²SCAN's linear response with spin–orbit coupling."], "caution": "Some of these results are doubtful; see the notes after them.", "values": {"resistivity_300K_microohm_cm": 13, "resistivity_by_axis_300K_microohm_cm": {"a": 12, "c": 16}, "resistivity_rise_300K_percent_per_K": 0.35, "resistivity_77K_microohm_cm": 2.4, "resistivity_of_8nm_wire_along_best_of_three_axes_300K_microohm_cm": 24, "current_weighted_mean_free_path_300K_nm": 8.7, "drude_lifetime_300K_fs": 12, "electronic_thermal_conductivity_by_wiedemann_franz_300K_W_per_m_K": 57, "plasma_energy_eV": 5.7, "plasma_energy_by_axis_eV": {"a": 5.9, "c": 5.2}, "root_mean_square_fermi_speed_1e6_m_per_s": 0.57, "states_of_both_spins_at_fermi_level_per_eV_per_atom": 0.71, "electron_phonon_coupling_lambda": 0.36, "transport_electron_phonon_coupling": 0.36, "phonon_energy_below_which_half_of_the_transport_coupling_lies_meV": 12, "phonon_energy_below_which_half_of_the_resistivity_at_77K_lies_meV": 10}, "structure": {"cell": {"a": 4.116, "c": 5.242}, "sites": [["Ni", "2a", 0, 0, 0], ["Bi", "2c", "1/3", "2/3", 0.25]], "relaxed_in": "r²SCAN", "starting_structure": "a calculated one from the Materials Project"}, "ground_state": {"method": "r²SCAN", "program": "dft", "energy_above_hull_meV_per_atom": 24, "magnetic_order": "none"}, "notes_on_the_results": {"notes": ["The values aren't for the structure given, but for the one to which it relaxes again in PBEsol without spin–orbit coupling, where its volume is 1.9% smaller.", "The density of states is averaged over much less than 0.1 eV, and a mean over that range differs from it.", "In μΩ cm, the resistivity is 1207 times the transport coupling, λ_tr, over the square of the plasma energy in eV, times 0.97 for how fully 300 K excites the phonons, and times 0.97 for the rest: the current favours the states that scatter least, and the bands change within kT of the Fermi level. The rise with temperature and the value at 77 K are by Ziman's formula, which at 77 K lay 10 to 80% above the full Boltzmann equation in our tests.", "The wire is a square one along a, the best of three directions at right angles, whose walls scatter every electron diffusely. Wires in other directions may differ: in our two tests on cubic metals, they gave up to 7% more in NiAl, and about twice as much in ReO₃.", "The mean free path isn't scaled to the converged plasma energy, and its convergence with the mesh for the Fermi surface wasn't checked. With an eighth of the points on the mesh for the Fermi surface, the resistivity comes out 2% lower, and changes by up to 2% along single directions, and the wire's differs by 1%. The full mesh's density of states is within 3% of the converged one. The phonons' own mesh wasn't refined. The phonons were calculated directly at none of the wavevectors that would double the primitive cell, so an instability there could be missed."]}, "run_times": {"this_property": ["PBEsol single point (4 atoms, 180 k-points): 5 s on 4 vCPUs (AMD EPYC).", "PBEsol relaxation, 2 runs (4 atoms, 5 steps): 9 s (567 k-points) and 18 s (3,328 k-points) on 4 vCPUs (AMD EPYC).", "PBEsol+SOC DFPT electron–phonon coupling with its ground state, Boltzmann resistivity and Eliashberg equations (4 atoms, 9×9×9 k-mesh, 3×3×3 q-mesh, 20×20×20 fine k- and q-mesh): 19 min on 60 vCPUs (Intel Xeon).", "Together these used 19 vCPU-hours."]}}